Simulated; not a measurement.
{"formula": "Ba2Zn2I", "space_group": "R-3m", "property": "Bader charges", "method": {"name": "r²SCAN+rVV10, with Bader's analysis of the density", "program": "our DFT code", "known_error": "In our tests on over 100 crystals, our DFT code's and VASP's mean charges of an element differed by 0.01 e in the median, and by about 0.3 e at most, in perchlorates, where our DFT code's match a calculation with all the electrons."}, "notes": ["A Bader charge is not an oxidation state: in a salt it's usually smaller, and in an alloy it also counts how the atoms share the space.", "Our own script averages the atoms' charges, and gives any maximum of the density on a bond between two like atoms of a non-metal or metalloid to those atoms.", "Electrons between the atoms, as in an electride, count as an atom's unless the density has a maximum there.", "The values leave out spin–orbit coupling."], "values": {"mean_charges_e": {"Ba": 1.2, "Zn": -0.77, "I": -0.87}, "mean_basin_volumes_Å3": {"Ba": 31.5, "Zn": 28.0, "I": 53.1}}, "structure": {"cell": {"a": 4.613, "c": 27.998}, "sites": [["Ba", "6c", 0, 0, 0.4232], ["Zn", "6c", 0, 0, 0.167], ["I", "3a", 0, 0, 0]], "relaxed_in": "r²SCAN+rVV10", "starting_structure": "a calculated one from the Alexandria database"}, "ground_state": {"method": "r²SCAN+rVV10", "program": "our DFT code", "energy_above_hull_meV_per_atom": 0, "magnetic_order": "none"}, "run_times": {"this_property": ["Our DFT code, r²SCAN+rVV10 single point with Bader charges (5 atoms, 578 k-points): 11 s on 4 vCPUs (AMD EPYC)."]}}